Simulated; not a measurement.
{"formula": "CsCaCl3", "space_group": "Pm-3m", "property": "the gap in a hybrid whose share of exact exchange follows the crystal's screening", "method": {"name": "a dielectric-dependent hybrid, starting from the crystal as relaxed in r²SCAN+rVV10", "program": "dft", "run_in": "DD-r²SCANH with spin–orbit coupling", "in_general": "DD-r²SCANH is r²SCAN with a share 1/ε∞ of exact exchange at every range. Elements beyond Ni bring spin–orbit coupling, except beside some lanthanides. Zero-point motion, narrowing wide gaps by up to 1 eV, is omitted. Allowing for both, over 39 solids (Riemelmoser et al., 2026, Nat. Commun. 17, 8323) its mean error was 0.1 eV for gaps under 4.5 eV and 0.4 above. HSE06 rivals it only below 2 eV. The DFT code gives the permittivity and the levels, and our own scripts find the band edges among them.", "caveats": ["This hybrid has no fitted number, but its authors chose r²SCAN as its base by agreement with measured band gaps, and this crystal may have been among those compared."]}, "notes": ["That share is the inverse of the electronic permittivity, which by perturbation theory in r²SCAN is 2.66."], "structure": {"cell": {"a": 5.367}, "sites": [["Cs", "1a", 0, 0, 0], ["Ca", "1b", 0.5, 0.5, 0.5], ["Cl", "3c", 0, 0.5, 0.5]], "relaxed_in": "r²SCAN+rVV10", "starting_structure": "the ideal cubic perovskite, at the Materials Project's calculated volume"}, "values": {"band_gap_by_DD-r²SCANH_in_eV": 8.82, "excess_of_the_least_direct_gap_over_the_band_gap_by_DD-r²SCANH_in_eV": 0.18, "electronic_permittivity_by_r²SCAN": 2.66}, "notes_on_the_results": {"notes": ["The DFT code calculated the crystal as relaxed in r²SCAN+rVV10, with no atom moved, in the dielectric-dependent hybrid DD-r²SCANH, which here is r²SCAN with 37.5% exact exchange at every range.", "Band gap in DD-r²SCANH, with spin–orbit coupling: 8.82 eV, indirect, from R to Γ. The least direct gap is 9.00 eV, at Γ. Without the coupling the band gap is 8.85 eV."]}, "run_times": {"this_calculation": ["r²SCAN DFPT permittivity and Born charges with their ground state (5 atoms, 54 k-points, further k-points of its own for the field's response): 21 s on 4 vCPUs (Intel Xeon).", "r²SCAN-based global hybrid single point (5 atoms, 32 k-points): 6 s on 16 vCPUs (AMD EPYC).", "r²SCAN+SOC single point with band energies (5 atoms, 54 k-points, with a search for the band edges over many further k-points): 6 s on 16 vCPUs (Intel Xeon).", "r²SCAN-based global hybrid+SOC single point (5 atoms, 32 k-points): 20 s on 16 vCPUs (AMD EPYC).", "Together these used 9.9 vCPU-minutes."]}}